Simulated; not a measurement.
{"formula": "CoPt3", "space_group": "R-3m", "property": "orbital make-up of the electronic states", "method": {"name": "r²SCAN, with Löwdin's projections of the states", "program": "our DFT code", "known_error": "In our tests on 61 crystals, our DFT code and VASP agreed within 0.05 eV on a centre and 1 point on a share nine times in ten, but another choice of orbitals often changes a share by 10 to 60% of itself, and typically moves a centre by 0.1 eV, or by 0.3 for an early metal's d and 0.7 for a metal's p."}, "notes": ["Our DFT code projects the states on free atoms' orbitals, made orthogonal by Löwdin's method, and our own script averages over energy, so counts and shares are approximate.", "A shell's centre is the mean energy of the middle 80% of its filled states, over all its element's atoms, and its marks are the means around their 10% and 90% points. Its count includes its share of the bonds, so a formally empty shell has one too.", "Energies are from the Fermi level, and states are counted down to −12 eV. A shell may have gaps between its marks, so its centre is a mean and needn't be a level. Weight in a distant band can pull a mark far out, and the centre too.", "Densities of states are of both spins, and are converged to about 5%, except beside narrow peaks and in dips. Those at the Fermi level are averaged over about 0.1 eV, so beside a steep edge they take in its tail.", "The rest of the states lies in shells that aren't named, such as most elements' outer s, or in no orbital, as between the atoms. Most metals' empty p shells aren't projected on, so their neighbours' counts and shares take in part of that weight.", "These states are calculated without spin–orbit coupling, which would split Pt 5d.", "The remaining notes are on the crystal's structure and ground state.", "r²SCAN puts the magnetic metals Cr, Fe and Co too low in energy beside many of their compounds, so one that has been made can seem unstable, most of all where that element is among its competing phases.", "r²SCAN can give a metal moments that are too large, or that the real one lacks, and can choose the wrong order."], "values": {"filled_shells": {"Co 3d": {"electrons_per_atom": 7.6, "centre_eV": -2.69, "lower_mark_eV": -5.0, "upper_mark_eV": -0.6}, "Pt 5d": {"electrons_per_atom": 9.0, "centre_eV": -3.5, "lower_mark_eV": -6.2, "upper_mark_eV": -0.8}}, "states_at_the_fermi_level_per_eV_per_atom": 0.92, "mean_states_per_eV_per_atom_in_ranges_from_the_fermi_level": {"−1.5 to 0 eV": 1.29, "−0.3 to 0 eV": 1.12, "0 to 0.3 eV": 0.78, "0 to 1.5 eV": 0.73}, "shares_at_the_fermi_level_percent": {"Pt 5d": 59, "Co 3d": 33, "the rest": 8}, "states_at_the_fermi_level_per_eV_per_atom_of_its_element": {"Co 3d": 1.22, "Pt 5d": 0.72}}, "structure": {"cell": {"a": 2.726, "c": 26.912}, "sites": [["Co", "3a", 0, 0, 0], ["Pt", "3b", 0, 0, 0.5], ["Pt", "6c", 0, 0, 0.2563]], "relaxed_in": "r²SCAN", "starting_structure": "a calculated one from the Alexandria database"}, "ground_state": {"method": "r²SCAN", "program": "our DFT code", "energy_above_hull_meV_per_atom": 54, "magnetic_order": "ferromagnetic"}, "notes_on_the_results": {"notes": ["Within 1.5 eV of the Fermi level the density of states, per eV and atom and averaged over about 0.1 eV, is highest (1.61) at −1.45 eV. Within 1.5 eV of the Fermi level it is lowest (0.42) at the upper end of that range.", "The remaining notes are on the crystal's structure and ground state.", "The crystal lies 54 meV per atom above another structure of this formula, a measured one (COD 1524398) in space group Pm-3m."]}, "run_times": {"this_property": ["Our DFT code, r²SCAN single point with density of states (4 atoms, 15×15×15 k-mesh, 28×28×28 k-mesh for the density of states, spin-polarised): 69 s on 16 vCPUs (AMD EPYC)."]}}